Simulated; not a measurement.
{"formula": "La4Co3FeO12", "space_group": "P-1", "property": "effective masses", "method": {"name": "r²SCAN+U without spin–orbit coupling or phonons, as the bare bands' conductivity masses, averaged over each edge's carriers at 300 K", "program": "The DFT code and BoltzTraP2 26.3.1"}, "notes": ["A carrier's mass is the harmonic mean over directions.", "The distance to the next band is the least at one k-point, among the states within 0.1 eV of the edge.", "A density-of-states mass is that of one band with both spins which would hold as many carriers.", "The moments are held in their order, which a real crystal may have lost at 300 K. Another order, even of nearly the same energy, can halve or double a heavy mass.", "The calculated cell is nearly 2 copies of a smaller one. That folds the bands, so the next band can be the same one, brought from another wavevector.", "These masses can depend strongly on the U, and with the same U two codes differed by a quarter in one of our tests. Real carriers in such a crystal may hop as small polarons, which are left out.", "The remaining notes are on the crystal's structure and ground state.", "In our tests on oxides, the gap in r²SCAN with a U missed measured ones by 0.5 eV on average, and was about as often too wide as too narrow.", "r²SCAN+U can choose the wrong magnetic order, or give one to a crystal that really has none."], "caution": "Some of these results are doubtful; see the notes after them.", "structure": {"cell": {"a": 5.451, "b": 5.518, "c": 7.669, "alpha": 90.12, "beta": 91.09, "gamma": 89.95}, "sites": [["La", "2i", 0.0048, 0.5002, 0.7526], ["La", "2i", 0.4978, 0.0014, 0.2493], ["Co", "1a", 0, 0, 0], ["Co", "1b", 0, 0, 0.5], ["Co", "1e", 0.5, 0.5, 0], ["Fe", "1h", 0.5, 0.5, 0.5], ["O", "2i", 0.0022, 0.0527, 0.2489], ["O", "2i", 0.216, 0.7063, 0.0249], ["O", "2i", 0.218, 0.2726, 0.5277], ["O", "2i", 0.292, 0.2183, 0.9721], ["O", "2i", 0.2739, 0.7834, 0.4744], ["O", "2i", 0.4993, 0.555, 0.7537]], "relaxed_in": "r²SCAN+U (U = 2.3 eV on Co and 2.5 eV on Fe)", "starting_structure": "a calculated one from the Materials Project"}, "values": {"electron_mass_mₑ": 3.7, "electron_masses_by_direction_mₑ": {"along c": 1.5, "at 5° from [110]": 11, "at 4° from [1−10]": 25}, "electron_density_of_states_mass_mₑ": 3.2, "effective_density_of_conduction_states_at_300_K_per_cm3": 1.4e+20, "distance_to_the_next_conduction_band_of_its_spin_eV": 0.03, "distance_to_the_conduction_bottom_of_the_other_spin_eV": 0.88, "hole_mass_mₑ": 1.0, "hole_masses_by_direction_mₑ": {"along c": 0.57, "at 5° from [1−10]": 1.4, "at 6° from [110]": 1.9}, "hole_density_of_states_mass_mₑ": 1.6, "effective_density_of_valence_states_at_300_K_per_cm3": 5.1e+19, "distance_to_the_next_valence_band_of_its_spin_eV": 0.02, "distance_to_the_valence_top_of_the_other_spin_eV": 0.25}, "ground_state": {"method": "r²SCAN+U", "program": "dft", "energy_above_hull_meV_per_atom": 0, "magnetic_order": "ferromagnetic", "kind_of_order_is_decided_in_this_method": false}, "notes_on_the_results": {"notes": ["The gap of these bands, 1.32 eV, is well under HSE06's, 2.33, but HSE06 can overstate the gaps of such compounds, so either may be the nearer."], "on_the_method": {"known_error": "We have no test on magnets or on bands as narrow as its electrons', whose masses depend strongly on the functional and the U, and whose real carriers often hop as small polarons."}}, "run_times": {"this_property": ["r²SCAN+U single point with band energies, 5 runs (20 atoms, 196 k-points, spin-polarised): from 46 s (bands at 122 k-points) to 2.5 min (bands at 298 k-points) on 16 vCPUs, summing to 7.8 min.", "BoltzTraP2, band interpolation and Boltzmann transport (20 atoms, 10 bands, 653 irreducible k-points): 10 s on 4 vCPUs (Intel Xeon).", "Together these used 2.1 vCPU-hours."]}}